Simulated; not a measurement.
{"formula": "Cs2RbGdF6", "space_group": "P2_1/c", "property": "Mössbauer parameters", "of": {"nucleus": "155Gd"}, "method": {"name": "r²SCAN", "program": "dft", "known_error": "In our tests its isomer shifts missed 17 measured ones by 0.02 mm/s on average, of a range of 0.7."}, "notes": ["The parameters are for atoms at rest. Velocities are for the γ ray of 86.5 keV. The coupling is eQVzz, for the ground level's tabulated quadrupole moment Q of +1270 mb (Stone, IAEA, INDC(NDS)-0833, 2021).", "The isomer shift is against a source in SmPd₃, from the density at the nucleus by a straight line that is fitted to the measured shifts of 17 sites. Thirteen of those sites are in closely related silicides, and none is in an oxide. In our tests on three metals, Vzz was 0.4 to 1.6 times the measured one.", "Spin–orbit coupling is left out, which can move the gradients at and beside Gd. In our tests it moved some heavy elements' by next to nothing, and Bi's in Bi₂Se₃ by over half.", "The gradients are those of the magnetic state, whose order, uneven filling of the orbitals or slight distortion can give a site a gradient or an asymmetry that the structure's symmetry forbids.", "The remaining notes are on the crystal's structure and ground state.", "The gap of a halide in r²SCAN is typically 25 to 35% too narrow, by our tests.", "r²SCAN can choose the wrong magnetic order, or give one to a crystal that really has none."], "caution": "The crystal's structure or ground state is in some doubt; see the notes after the results.", "values": {"sites": {"Gd": {"isomer_shift_mm_per_s": 0.54, "quadrupole_coupling_mm_per_s": 0.85, "Vzz_1e21_V_per_m2": 1.92, "asymmetry": 0.32, "Vzz_axis": "at 48° to its shortest bond (to F)"}}}, "structure": {"cell": {"a": 6.833, "b": 6.906, "c": 11.824, "beta": 125.2}, "sites": [["Cs", "4e", 0.2583, 0.0336, 0.7495], ["Rb", "2a", 0, 0, 0], ["Gd", "2d", 0.5, 0, 0.5], ["F", "4e", 0.2009, 0.0282, 0.2777], ["F", "4e", 0.2791, 0.6895, 0.0365], ["F", "4e", 0.3605, 0.2433, 0.0461]], "relaxed_in": "r²SCAN", "starting_structure": "a guess, made by putting other elements into another crystal's structure, and relaxing or resizing it with learned potentials"}, "ground_state": {"method": "r²SCAN", "program": "dft", "energy_above_hull_meV_per_atom": 0, "magnetic_order": "ferromagnetic", "kind_of_order_is_decided_in_this_method": false}, "notes_on_the_results": {"notes": ["No hyperfine field is given, since in our tests at Eu and Gd its contact part was 3 to 8 times the whole measured field.", "The remaining notes are on the crystal's structure and ground state.", "Learned potentials relaxed some other structures of this formula and put them higher, and DFT didn't calculate them, so one may still be lower.", "The magnetic order is undecided, since the lowest states are too close to rank with confidence."]}, "run_times": {"this_property": ["r²SCAN single point with electric field gradients (20 atoms, 96 k-points, spin-polarised): 85 s on 16 vCPUs (Intel Xeon)."]}}